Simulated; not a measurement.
{"formula": "C10H22N4S2", "space_group": "P2_1/c", "property": "Bader charges", "method": {"name": "r²SCAN+rVV10, with Bader's analysis of the density", "program": "our DFT code", "known_error": "In our tests on over 100 crystals, our DFT code's and VASP's mean charges of an element differed by 0.01 e in the median, and by about 0.3 e at most, in perchlorates, where our DFT code's match a calculation with all the electrons."}, "notes": ["Sites are numbered by element in the order of the structure's list, and are given only where an element's atoms differ by 0.05 e or more.", "A Bader charge is not an oxidation state: in a salt it's usually smaller, and in an alloy it also counts how the atoms share the space.", "Our own script averages the atoms' charges, and gives any maximum of the density on a bond between two like atoms of a non-metal or metalloid to those atoms.", "The remaining notes are on the crystal's structure and ground state.", "In a crystal of molecules, the gap in r²SCAN+rVV10 was typically 35 to 45% narrower than by G₀W₀ in our tests."], "structure": {"cell": {"a": 8.553, "b": 7.137, "c": 11.957, "beta": 104.68}, "sites": [["C", "4e", 0.0242, 0.0786, 0.0443], ["C", "4e", 0.0608, 0.237, 0.4934], ["C", "4e", 0.2219, 0.0537, 0.3895], ["C", "4e", 0.279, 0.5897, 0.233], ["C", "4e", 0.3565, 0.2853, 0.532], ["H", "4e", 0.0413, 0.695, 0.0771], ["H", "4e", 0.0748, 0.609, 0.4157], ["H", "4e", 0.0842, 0.1291, 0.5601], ["H", "4e", 0.1081, 0.0209, 0.3274], ["H", "4e", 0.1257, 0.0337, 0.1149], ["H", "4e", 0.1903, 0.1623, 0.8768], ["H", "4e", 0.2509, 0.5527, 0.9573], ["H", "4e", 0.3193, 0.064, 0.3463], ["H", "4e", 0.3482, 0.0729, 0.0632], ["H", "4e", 0.3732, 0.1868, 0.6036], ["H", "4e", 0.4569, 0.2254, 0.9917], ["N", "4e", 0.198, 0.0213, 0.7655], ["N", "4e", 0.2053, 0.2378, 0.444], ["S", "4e", 0.3856, 0.7423, 0.1839]], "relaxed_in": "r²SCAN+rVV10", "starting_structure": "a measured one from the Crystallography Open Database"}, "values": {"mean_charges_e": {"C": 0.25, "H": 0.11, "N": -1.27, "S": 0.14}, "charges_of_unlike_sites_e": {"C1": 0.01, "C2": 0.26, "C3": 0.23, "C4": 0.49, "C5": 0.24, "H1": 0.06, "H2": 0.04, "H3": 0.06, "H4": 0.08, "H5": 0.03, "H6": 0.52, "H7": 0.06, "H8": 0.09, "H9": 0.07, "H10": 0.09, "H11": 0.07, "N1": -1.43, "N2": -1.1}, "mean_basin_volumes_Å3": {"C": 9.4, "H": 5.9, "N": 15.3, "S": 31.6}}, "ground_state": {"method": "r²SCAN+rVV10", "program": "our DFT code", "energy_above_hull_meV_per_atom": 140, "magnetic_order": "none"}, "run_times": {"this_property": ["Our DFT code, r²SCAN+rVV10 single point with Bader charges (76 atoms, 60 k-points): 30 s on 16 vCPUs (AMD EPYC)."]}}